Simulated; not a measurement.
{"formula": "Ti3WB4", "space_group": "Pm", "property": "electric field gradients and quadrupole couplings", "method": {"name": "r²SCAN", "program": "dft", "known_error": "In our tests on 74 crystals, 83 quadrupole couplings of various elements lay typically 10% from the measured ones, and within 25% four times in five, though small ones can be far off."}, "notes": ["The gradients are for atoms at rest. Vzz is the tensor's principal value of largest size. A coupling is the size of eQVzz/h, for the isotope's tabulated quadrupole moment Q (Stone, IAEA, INDC(NDS)-0833, 2021). A site's number counts its element's sites in the structure's order.", "Spin–orbit coupling is left out, which can move the gradients at and beside W. In our tests it moved some heavy elements' by next to nothing, and Bi's in Bi₂Se₃ by over half.", "We haven't compared a gradient at W with measurement, so the known error doesn't cover it."], "caution": "Some of these results are doubtful; see the notes after them.", "structure": {"cell": {"a": 4.536, "b": 3.045, "c": 6.019, "beta": 90.39}, "sites": [["Ti", "1a", 0, 0, 0], ["Ti", "1a", 0.26, 0, 0.4964], ["Ti", "1b", 0.5042, 0.5, 0.849], ["W", "1b", 0.7563, 0.5, 0.3516], ["B", "1a", 0.479, 0, 0.1434], ["B", "1a", 0.7754, 0, 0.6415], ["B", "1b", 0.2756, 0.5, 0.204], ["B", "1b", 0.9809, 0.5, 0.7019]], "relaxed_in": "r²SCAN", "starting_structure": "a guess, made by putting other elements into another crystal's structure, and relaxing or resizing it with learned potentials"}, "values": {"sites": {"Ti1": {"Vzz_1e21_V_per_m2": 2.01, "asymmetry": 0.39, "isotope": "49Ti", "quadrupole_coupling_size_MHz": 12.0, "highest_NQR_line_MHz": 2.54}, "Ti2": {"Vzz_1e21_V_per_m2": 1.46, "asymmetry": 0.12, "isotope": "49Ti", "quadrupole_coupling_size_MHz": 8.72, "highest_NQR_line_MHz": 1.87}, "Ti3": {"Vzz_1e21_V_per_m2": 2.6, "asymmetry": 0.59, "isotope": "49Ti", "quadrupole_coupling_size_MHz": 15.5, "highest_NQR_line_MHz": 3.2}, "W": {"Vzz_1e21_V_per_m2": 6.1, "asymmetry": 0.75}, "B1": {"Vzz_1e21_V_per_m2": -0.25, "asymmetry": 0.59, "Vzz_axis": "at 79° to its shortest bond (to B)", "isotope": "11B", "quadrupole_coupling_size_MHz": 0.248, "highest_NQR_line_MHz": 0.131}, "B2": {"Vzz_1e21_V_per_m2": -0.2, "asymmetry": 0.2, "Vzz_axis": "at 89° to its shortest bond (to B)", "isotope": "11B", "quadrupole_coupling_size_MHz": 0.195, "highest_NQR_line_MHz": 0.098}, "B3": {"Vzz_1e21_V_per_m2": -0.29, "asymmetry": 0.47, "Vzz_axis": "at 89° to its shortest bond (to B)", "isotope": "11B", "quadrupole_coupling_size_MHz": 0.289, "highest_NQR_line_MHz": 0.15}, "B4": {"Vzz_1e21_V_per_m2": -0.28, "asymmetry": 0.82, "Vzz_axis": "at 82° to its shortest bond (to B)", "isotope": "11B", "quadrupole_coupling_size_MHz": 0.278, "highest_NQR_line_MHz": 0.154}}}, "ground_state": {"method": "r²SCAN", "program": "dft", "energy_above_hull_meV_per_atom": 0, "magnetic_order": "none"}, "notes_on_the_results": {"notes": ["By Löwdin's projections, B1's p orbital along the axis of Vzz holds 0.98 electrons, and the two across it 0.89 each on average; B3's p orbital along the axis of Vzz holds 0.97 electrons, and the two across it 0.89 each on average; B4's p orbital along the axis of Vzz holds 0.98 electrons, and the two across it 0.89 each on average. These counts move charge from anions to cations, so they compare only between sites with like neighbours, and to about 0.03 electron. In our tests an imbalance of under 0.2 electron followed the gradient poorly.", "At Ti1, Ti2, Ti3 and W, a coarser mesh of k-points may change the gradient by up to a quarter, or by 0.04 × 10²¹ V/m² where it is small.", "Where the asymmetry is near 1, Vzz's sign and axis say little."]}, "run_times": {"this_property": ["r²SCAN single point with electric field gradients, 2 runs (8 atoms): 19 s (2,156 k-points) and 34 s (4,536 k-points) on 16 vCPUs (AMD EPYC).", "r²SCAN single point (8 atoms, 1,008 k-points): 13 s on 16 vCPUs (AMD EPYC).", "Together these used 18 vCPU-minutes."]}}